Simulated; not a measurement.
{"formula": "Au3Zn5", "space_group": "C2/m", "property": "plasma frequency and Fermi velocity", "method": {"name": "r²SCAN", "program": "The DFT code and BoltzTraP2 26.3.1", "known_error": "In our tests on 28 metals, its plasma frequencies missed the measured ones by 13% in the median and were mostly too high, most of all in the magnets Fe and FeSn, at 1.7 and 2.6 times the measured."}, "notes": ["BoltzTraP2 interpolated the bands from 1778 irreducible k-points. The sums over the Fermi surface are at 300 K, without spin–orbit coupling. The plasma frequency is Drude's, unscreened. All electrons are taken to have one mean free path λ, which isn't calculated. Correlations that make electrons heavier are left out."], "structure": {"cell": {"a": 5.107, "b": 14.061, "c": 7.435, "beta": 108.53}, "sites": [["Au", "4g", 0, 0.1671, 0], ["Au", "4h", 0, 0.2618, 0.5], ["Au", "4i", 0.3567, 0, 0.6653], ["Zn", "4i", 0.2485, 0, 0.996], ["Zn", "8j", 0.1106, 0.3268, 0.1922], ["Zn", "8j", 0.1493, 0.0959, 0.3467]], "relaxed_in": "r²SCAN", "starting_structure": "a calculated one from the Alexandria database"}, "values": {"plasma_frequency_eV": 5.24, "rms_fermi_velocity_1e5_m_per_s": 10.9, "resistivity_times_mean_free_path_1e-16_ohm_m2": 20.8, "lowest_plasma_frequency_eV": 5.11, "highest_plasma_frequency_eV": 5.44, "resistivity_times_mean_free_path_along_best_axis_1e-16_ohm_m2": 18.4, "resistivity_times_mean_free_path_along_worst_axis_1e-16_ohm_m2": 22.5}, "ground_state": {"method": "r²SCAN", "program": "dft", "energy_above_hull_meV_per_atom": 23, "magnetic_order": "none"}, "notes_on_the_results": {"notes": ["The plasma frequency is 5.44 eV at 12° from a, 5.17 along b and 5.11 at 12° from the normal to the ab plane, with a root mean square of 5.24. On their own k-mesh, these sums have 0.14 states per eV and atom at the Fermi level.", "The resistivity times λ is 18.4 × 10⁻¹⁶ Ω m² along a, 22.0 along b and 22.5 normal to the ab plane, with a harmonic mean of 20.8."]}, "run_times": {"this_property": ["r²SCAN single point with band energies, 8 runs (16 atoms, 192 k-points): from 13 s (bands at 98 k-points) to 1.9 min (bands at 889 k-points) on 16 vCPUs, summing to 6.0 min.", "BoltzTraP2, band interpolation and Boltzmann transport, 4 runs (16 atoms, 5 bands): from 14 s (680 irreducible k-points) to 28 s (1,778 irreducible k-points) on 4 vCPUs (AMD EPYC), summing to 74 s.", "Together these used 1.7 vCPU-hours."]}}